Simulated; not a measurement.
{"material": "Ir(111) on YVO₄(100) (zircon structure)", "family": "metal films on oxides and halides", "design": {"metal": "Ir(111)", "substrate": "YVO4(100)"}, "interface": "Ir(111) on YVO₄(100) (zircon structure)", "metal_structure": "fcc", "model": "A clean film on a clean face, at 0 K. It is strained to a common cell with at least six of its atoms to a layer, and never to a smaller one or a multiple of that, even where the two lattices match, so it usually meets the face at many different sites. The work of adhesion is the work to part them, or twice the metal's surface energy if that is less. The contact angle follows from it by the Young–Dupré equation.", "method": "r²SCAN+rVV10 with PAW at 450 eV, in the DFT code. The learned potential PET-MAD searched for the face's reconstruction and the film's placing, and DFT relaxed the lowest that it found, with the ceramic's lower half held and the film's outer layers rigid. There is no dipole correction. Each material's crystal and surface energy, and an insulator's band edges, were calculated once beforehand, and aren't among this design's timed runs.", "check_against_measurements": {"summary": "The work of adhesion was compared with published wetting, mostly read at second hand (Harding 1970, Ogino 1973, Li 1992, Gladkikh 2015, and others). Nearly all is of liquid drops, whose works were divided by 0.78, the median ratio of the liquids' measured tensions to the calculated surface energies. On 46 pairs, changes were 0.73 J/m² off, against 0.84 for predicting none, but changes of substrate alone were no better than predicting none, and Fe, Co and Ni on silica came out about 1 J/m² too low. So the least change is supported only for a change of metal. A single contact angle, fitted to all pairs, does better, at 0.60. Pairs that reacted in the laboratory were left out, though some are allowed here, such as Ti on MgO. The angle was not scored, and the height and the barrier are unchecked. Three pairs that were found later, on Y₂O₃ and BaTiO₃, were missed by 0.4 to 0.6 J/m², and leave those figures nearly as they are. Only 16 of the listed crystals were compared, so the rest are unchecked, as are films of Sb, Bi and compounds.", "properties": {"work of adhesion": {"bar": "missed, with an error in a change of 0.73 J/m² where at most 0.45 was allowed, and 73% of signs right where 80% were needed", "least_change_taken_as_resolved": "0.8 J/m²"}}, "failed": {"a work of adhesion's change between two substrates": "an error in a change of 0.68 J/m², against a bar of 0.45 and 0.60 for predicting no change"}}, "warnings": ["A barrier below about 1 eV may be no barrier at all, since r²SCAN's Fermi level stops near its own conduction edge, which lies up to 0.8 eV below HSE06's.", "There is no Hubbard U, and no spin unless the metal is a magnet, so electrons that pass to the oxide's cations are poorly described."], "work_of_adhesion_J_per_m2": 0.93, "work_to_part_J_per_m2": 0.93, "work_to_part_before_sides_relax_J_per_m2": 1.17, "work_to_part_by_PET_MAD_J_per_m2": 0.61, "given_back_as_sides_relax_J_per_m2": {"film": 0.03, "ceramic": 0.21}, "contact_angle_degrees": 133, "metal_surface_energy_J_per_m2": 2.91, "ceramic_surface_energy_mean_of_both_faces_J_per_m2": 0.79, "first_layer_above_highest_ceramic_atom_angstrom": 2.04, "first_layer_to_nearest_ceramic_atom": {"Ir–O": {"least_angstrom": 2.05, "mean_angstrom": 2.89, "film_atoms": 14, "film_atoms_near_the_least": 4, "near_means_within_angstrom": 0.35}, "Ir–Y": {"least_angstrom": 3.36, "mean_angstrom": 3.78, "film_atoms": 14, "film_atoms_near_the_least": 4, "near_means_within_angstrom": 0.35}, "Ir–V": {"least_angstrom": 3.4, "mean_angstrom": 3.85, "film_atoms": 14, "film_atoms_near_the_least": 6, "near_means_within_angstrom": 0.35}}, "in_the_top_angstrom_of_a_cell_of_the_bare_face": "2 O", "area_angstrom2": 89.1, "film_principal_strains": [0.0096, -0.0096], "angle_as_laid_between_film_shortest_in_plane_bond_and_face_shortest_repeat_degrees": 10.7, "k_mesh": [4, 2, 1], "electron_barrier_with_HSE06_edges_eV": 0.86, "ceramic_HSE06_gap_on_its_mesh_eV": 4.5, "barrier_range_over_the_middle_atoms_eV": 0.13, "barrier_definition": "The bulk's HSE06 conduction edge, lined up on the electrostatic potential at the slab's middle atoms, less the slab's r²SCAN+rVV10 Fermi level. The range is the span of those atoms' line-ups. That span is between single sites of a thin, relaxed slab, and isn't the mean's error. In 173 test designs the innermost atoms alone moved the mean by at most about 0.25 eV.", "bulk_HSE06_and_r2SCAN_edges_seconds_on_16_CPUs": 278, "crystals": ["YVO₄ is indexed in I41/amd, with a = 7.105 Å, c = 6.272 Å, as DFT relaxed it. It started from the Crystallography Open Database's entry 9009764, which PET-MAD relaxed first."], "structure_relaxed_by_PET_MAD": {"cell_angstrom": [[0.0, 7.105, 0.0], [-12.544, 0.0, 0.0], [0.0, 0.0, 29.327]], "elements": ["O", "O", "O", "O", "Y", "Y", "Y", "Y", "V", "V", "O", "O", "V", "V", "O", "O", "O", "O", "O", "O", "O", "O", "O", "O", "O", "O", "O", "O", "Y", "Y", "Y", "Y", "V", "V", "V", "V", "O", "O", "O", "O", "O", "O", "O", "O", "O", "O", "O", "O", "O", "O", "O", "O", "Y", "Y", "Y", "Y", "V", "V", "V", "V", "O", "O", "O", "O", "O", "O", "O", "O", "O", "O", "O", "O", "Ir", "Ir", "Ir", "Ir", "Ir", "Ir", "Ir", "Ir", "Ir", "Ir", "Ir", "Ir", "Ir", "Ir", "Ir", "Ir", "Ir", "Ir", "Ir", "Ir", "Ir", "Ir", "Ir", "Ir", "Ir", "Ir", "Ir", "Ir", "Ir", "Ir", "Ir", "Ir", "Ir", "Ir", "Ir", "Ir", "Ir", "Ir", "Ir", "Ir", "Ir", "Ir", "Ir", "Ir", "Ir", "Ir", "Ir", "Ir", "Ir", "Ir", "Ir", "Ir", "Ir", "Ir", "Ir", "Ir"], "positions_angstrom": [[-1.967, 0.005, 5.5], [-8.239, 0.005, 5.5], [-2.737, 3.553, 5.5], [-9.009, 3.553, 5.5], [-4.665, 3.552, 6.821], [-10.937, 3.552, 6.821], [-6.311, 0.001, 6.82], [-0.039, 0.001, 6.82], [-3.121, 0.001, 6.69], [-9.393, 0.001, 6.69], [-4.264, 5.805, 6.63], [-10.536, 5.805, 6.63], [-1.582, 3.554, 6.689], [-7.854, 3.554, 6.689], [-4.265, 1.301, 6.636], [-10.537, 1.301, 6.636], [-0.437, 2.254, 6.631], [-6.709, 2.254, 6.631], [-0.438, 4.854, 6.63], [-6.71, 4.854, 6.63], [-2.064, 7.101, 8.069], [-8.335, 7.101, 8.069], [-2.638, 3.553, 8.068], [-8.91, 3.553, 8.068], [-5.8, 7.104, 9.008], [-12.072, 7.104, 9.008], [-5.176, 3.552, 9.008], [-11.448, 3.552, 9.008], [-1.568, 0.0, 10.316], [-7.84, 0.0, 10.316], [-3.136, 3.552, 10.316], [-9.408, 3.552, 10.316], [-6.272, 3.552, 10.316], [0.0, 3.552, 10.316], [-4.704, 0.0, 10.316], [-10.976, 0.0, 10.316], [-1.09, 4.863, 10.316], [-7.362, 4.863, 10.316], [-3.614, 5.794, 10.316], [-9.886, 5.794, 10.316], [-1.09, 2.241, 10.316], [-7.362, 2.241, 10.316], [-3.614, 1.311, 10.316], [-9.886, 1.311, 10.316], [-5.168, 3.533, 11.64], [-11.463, 3.564, 11.66], [-5.784, -0.008, 11.659], [-12.077, 0.018, 11.642], [-2.637, 3.578, 12.583], [-8.95, 3.503, 12.592], [-2.061, 7.074, 12.588], [-8.298, 7.151, 12.593], [-4.696, 3.544, 13.834], [-10.968, 3.559, 13.879], [-6.275, 7.1, 13.882], [-0.005, 7.11, 13.841], [-3.136, 7.13, 13.909], [-9.444, 7.075, 13.855], [-1.566, 3.525, 13.907], [-7.798, 3.588, 13.848], [-4.288, 1.288, 13.85], [-10.499, 1.319, 13.972], [-0.415, 2.262, 13.852], [-6.746, 2.238, 13.976], [-4.185, 5.779, 14.01], [-10.576, 5.796, 13.766], [-0.518, 4.877, 14.012], [-6.665, 4.866, 13.752], [-1.958, 0.202, 15.149], [-8.385, -0.206, 15.179], [-2.752, 3.348, 15.138], [-8.844, 3.786, 15.176], [-11.759, 7.134, 17.242], [-10.908, 11.697, 17.26], [-10.016, 9.154, 17.287], [-14.449, 7.624, 17.195], [-13.525, 5.098, 17.285], [-12.63, 9.68, 17.246], [-17.176, 8.134, 17.246], [-16.282, 5.609, 17.282], [-15.355, 10.196, 17.188], [-19.802, 8.662, 17.289], [-18.893, 6.11, 17.267], [-18.054, 10.693, 17.244], [-21.594, 6.646, 17.178], [-20.763, 11.172, 17.183], [-11.465, 8.663, 19.459], [-10.526, 6.14, 19.407], [-9.679, 10.695, 19.449], [-14.169, 9.16, 19.381], [-13.251, 6.646, 19.438], [-12.359, 11.205, 19.461], [-16.825, 9.686, 19.415], [-15.933, 7.15, 19.43], [-15.043, 11.701, 19.434], [-19.541, 10.198, 19.43], [-18.626, 7.652, 19.462], [-17.731, 5.11, 19.465], [-21.312, 8.151, 19.447], [-20.428, 5.596, 19.404], [-11.158, 10.196, 21.614], [-10.262, 7.659, 21.614], [-9.366, 5.121, 21.614], [-13.846, 10.703, 21.614], [-12.95, 8.166, 21.614], [-12.054, 5.629, 21.614], [-16.534, 11.211, 21.614], [-15.638, 8.674, 21.614], [-14.742, 6.136, 21.614], [-19.222, 11.718, 21.614], [-18.326, 9.181, 21.614], [-17.43, 6.644, 21.614], [-21.014, 9.688, 21.614], [-20.118, 7.151, 21.614], [-11.756, 7.151, 23.827], [-10.86, 11.718, 23.827], [-9.964, 9.181, 23.827], [-14.444, 7.658, 23.827], [-13.548, 5.121, 23.827], [-12.652, 9.688, 23.827], [-17.132, 8.166, 23.827], [-16.236, 5.629, 23.827], [-15.34, 10.196, 23.827], [-19.82, 8.674, 23.827], [-18.924, 6.136, 23.827], [-18.028, 10.703, 23.827], [-21.611, 6.644, 23.827], [-20.715, 11.211, 23.827]]}, "structure_relaxed_by_DFT": {"cell_angstrom": [[0.0, 7.105, 0.0], [-12.544, 0.0, 0.0], [0.0, 0.0, 29.327]], "elements": ["O", "O", "O", "O", "Y", "Y", "Y", "Y", "V", "V", "O", "O", "V", "V", "O", "O", "O", "O", "O", "O", "O", "O", "O", "O", "O", "O", "O", "O", "Y", "Y", "Y", "Y", "V", "V", "V", "V", "O", "O", "O", "O", "O", "O", "O", "O", "O", "O", "O", "O", "O", "O", "O", "O", "Y", "Y", "Y", "Y", "V", "V", "V", "V", "O", "O", "O", "O", "O", "O", "O", "O", "O", "O", "O", "O", "Ir", "Ir", "Ir", "Ir", "Ir", "Ir", "Ir", "Ir", "Ir", "Ir", "Ir", "Ir", "Ir", "Ir", "Ir", "Ir", "Ir", "Ir", "Ir", "Ir", "Ir", "Ir", "Ir", "Ir", "Ir", "Ir", "Ir", "Ir", "Ir", "Ir", "Ir", "Ir", "Ir", "Ir", "Ir", "Ir", "Ir", "Ir", "Ir", "Ir", "Ir", "Ir", "Ir", "Ir", "Ir", "Ir", "Ir", "Ir", "Ir", "Ir", "Ir", "Ir", "Ir", "Ir", "Ir", "Ir"], "positions_angstrom": [[-1.967, 0.005, 5.5], [-8.239, 0.005, 5.5], [-2.737, 3.553, 5.5], [-9.009, 3.553, 5.5], [-4.665, 3.552, 6.821], [-10.937, 3.552, 6.821], [-6.311, 0.001, 6.82], [-0.039, 0.001, 6.82], [-3.121, 0.001, 6.69], [-9.393, 0.001, 6.69], [-4.264, 5.805, 6.63], [-10.536, 5.805, 6.63], [-1.582, 3.554, 6.689], [-7.854, 3.554, 6.689], [-4.265, 1.301, 6.636], [-10.537, 1.301, 6.636], [-0.437, 2.254, 6.631], [-6.709, 2.254, 6.631], [-0.438, 4.854, 6.63], [-6.71, 4.854, 6.63], [-2.064, 7.101, 8.069], [-8.335, 7.101, 8.069], [-2.638, 3.553, 8.068], [-8.91, 3.553, 8.068], [-5.8, 7.104, 9.008], [-12.072, 7.104, 9.008], [-5.176, 3.552, 9.008], [-11.448, 3.552, 9.008], [-1.568, 0.0, 10.316], [-7.84, 0.0, 10.316], [-3.136, 3.552, 10.316], [-9.408, 3.552, 10.316], [-6.272, 3.552, 10.316], [0.0, 3.552, 10.316], [-4.704, 0.0, 10.316], [-10.976, 0.0, 10.316], [-1.09, 4.863, 10.316], [-7.362, 4.863, 10.316], [-3.614, 5.794, 10.316], [-9.886, 5.794, 10.316], [-1.09, 2.241, 10.316], [-7.362, 2.241, 10.316], [-3.614, 1.311, 10.316], [-9.886, 1.311, 10.316], [-5.182, 3.531, 11.632], [-11.472, 3.573, 11.646], [-5.777, -0.017, 11.646], [-12.066, 0.024, 11.632], [-2.656, 3.603, 12.545], [-8.966, 3.523, 12.545], [-2.05, 7.073, 12.545], [-8.286, 7.151, 12.544], [-4.709, 3.54, 13.878], [-10.971, 3.58, 13.896], [-6.283, 7.099, 13.894], [-0.003, 7.14, 13.879], [-3.142, 7.147, 13.851], [-9.455, 7.079, 13.786], [-1.57, 3.533, 13.855], [-7.799, 3.602, 13.788], [-4.308, 1.293, 13.77], [-10.482, 1.34, 13.927], [-0.404, 2.282, 13.777], [-6.774, 2.236, 13.938], [-4.163, 5.783, 14.013], [-10.598, 5.806, 13.699], [-0.547, 4.898, 14.015], [-6.656, 4.873, 13.692], [-1.978, 0.28, 15.094], [-8.42, -0.228, 15.118], [-2.741, 3.298, 15.092], [-8.835, 3.813, 15.119], [-11.758, 7.13, 17.148], [-10.899, 11.698, 17.176], [-10.002, 9.146, 17.2], [-14.449, 7.609, 17.134], [-13.518, 5.087, 17.19], [-12.62, 9.672, 17.162], [-17.172, 8.143, 17.161], [-16.275, 5.606, 17.194], [-15.348, 10.193, 17.13], [-19.79, 8.654, 17.199], [-18.891, 6.115, 17.176], [-18.039, 10.694, 17.149], [-21.597, 6.641, 17.129], [-20.745, 11.163, 17.133], [-11.457, 8.65, 19.365], [-10.528, 6.125, 19.322], [-9.669, 10.688, 19.348], [-14.152, 9.161, 19.305], [-13.251, 6.636, 19.343], [-12.354, 11.191, 19.366], [-16.818, 9.674, 19.326], [-15.929, 7.138, 19.334], [-15.035, 11.702, 19.333], [-19.535, 10.19, 19.342], [-18.621, 7.642, 19.365], [-17.723, 5.097, 19.369], [-21.306, 8.15, 19.344], [-20.419, 5.6, 19.321], [-11.154, 10.188, 21.528], [-10.258, 7.651, 21.528], [-9.362, 5.113, 21.528], [-13.842, 10.696, 21.528], [-12.946, 8.158, 21.528], [-12.05, 5.621, 21.528], [-16.53, 11.203, 21.528], [-15.634, 8.666, 21.528], [-14.738, 6.128, 21.528], [-19.218, 11.71, 21.528], [-18.322, 9.173, 21.528], [-17.426, 6.636, 21.528], [-21.01, 9.681, 21.528], [-20.114, 7.143, 21.528], [-11.751, 7.143, 23.742], [-10.855, 11.71, 23.742], [-9.959, 9.173, 23.742], [-14.439, 7.651, 23.742], [-13.543, 5.113, 23.742], [-12.647, 9.68, 23.742], [-17.127, 8.158, 23.742], [-16.231, 5.621, 23.742], [-15.335, 10.188, 23.742], [-19.815, 8.666, 23.742], [-18.919, 6.128, 23.742], [-18.023, 10.696, 23.742], [-21.607, 6.636, 23.742], [-20.711, 11.203, 23.742]]}, "run_times": ["search of a film's placings with PET-MAD (128 atoms): 171 s on 16 vCPUs (AMD EPYC).", "r²SCAN+rVV10 relaxation of a slab, 5 runs (56 to 128 atoms): 31 to 520 s each on 16 vCPUs (AMD EPYC, Intel Xeon).", "r²SCAN+rVV10 levels of a slab (128 atoms): 74 s on 16 vCPUs (AMD EPYC)."]}